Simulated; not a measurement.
{"material": "amorphous GeO₂", "defect": "C in place of Ge", "method": "These results are calculated by density functional theory, in the hybrid HSE06 unless a key names another functional. The film is modelled by 6 periodic cells, with no surface, which were chosen from 11 for a low energy and a wide gap. First the learned potential PET-MAD-S 1.6 quenched them from the melt at about 60 K/ps, with springs to keep hot anions from pairing. r²SCAN then aged each by keeping whichever of over 100 local disturbances lowered it, and r²SCAN+rVV10 relaxed it to zero stress. Plain r²SCAN then relaxed its atoms once more. Each site is a random Ge atom of a cell. The film only relaxes about the defect, and isn't melted or annealed with it, so an impurity that was there during growth may be bonded otherwise. Our plane-wave PAW DFT code relaxed each charge at fixed volume and spin, first in r²SCAN (500 eV) from distorted starts and from the neighbouring charges' structures, and then in HSE06 (450 eV) from the best of those, at the k-point (¼, ¼, ¼), with Γ too for the band edges. Spin–orbit coupling and zero-point motion are left out. Charged cells have Kumagai and Oba's correction, and vertical levels that of Gake et al., both in our own code, with the film's dielectric constants from perturbation theory in r²SCAN, at Γ in one to three of its cells.", "known_error": "In our tests, mostly on vacancies, H and main-group guests in oxides and nitrides, a site's thermodynamic level in HSE06 moved by 0.05 eV in VASP at the same structures (root mean square), by 0.2 in a cell four times as large, and by 0.2 with 60% more starts, which moved a mean of six sites by 0.1. Most hardly moved, and a few by 1 eV or more. Those starts moved HSE06's vertical levels by 0.4 eV, and formation energies in both HSE06 and r²SCAN by 0.2, apart from two sites in Si₃N₄. Where we compared them, HSE06's gaps of such cells lay from about 1.5 eV under measured ones (SiO₂ and AlN) to about 1 over (Nb₂O₅), so whether a level near an edge is in a real film's gap isn't settled.", "check_against_measurements": "In HSE06, eleven vertical levels in amorphous oxides were 0.9 eV from measured absorption, photoemission and detrapping energies (root mean square), which misses our bar of 0.6, though an absorption also has the attraction that these leave out. The error in a change was 1.2 eV, against 2.1 for predicting none. HSE06's thermodynamic levels in two silicate glasses failed against redox potentials in melts: under 80% of pairs were in order, and changes were worse than predicting none. A melt compensates each charge and these cells don't, and the errors follow the defect's charge, by about 1 eV for each unit.", "definitions": "A level is the Fermi level at which two relaxed charges are equal in energy, whatever barrier lies between them. A vertical level keeps the atoms of its first charge, and has no attraction between electron and hole. Each method's edges are its own highest filled and lowest empty levels of the same cell with nothing added. They can be tail states, and they and the film's own traps can lie on the miscoordinated atoms that a fast quench leaves. U is the level at which a charge gains an electron less that at which it loses one. It is given only at sites where every carrier is on or beside the defect, and the spin on the C changes in both steps with no bond between anions made or broken, so its mean needn't be the difference of the mean levels. A carrier counts as spread if under about half of it lies in a sphere of 15 atoms' volume. So small a cell can't hold a shallow, hydrogen-like state. A state with no unpaired electron is spin-restricted. Each method has its own state of each charge, which is the lowest that it found, except that one with a spread carrier has to be 0.7 eV lower to count, and one with a carrier trapped elsewhere 0.5 eV. Charges that weren't tried can be lower, as the film itself can trap further carriers. A bond is any contact within 0.45 Å of the covalent radii's sum that no third atom bridges at over 80°. Formation energies have the Fermi level at the method's own valence edge, and exchange atoms with graphite and Ge. They leave out what the glass itself gained, where undoing the defect shows a gain. If the C held all the change, its formal valence would be the charge plus 4.", "charges_tried": ["+1", "0", "−1", "−2"], "sites": 6, "levels": [{"charges": "+1/0", "above_valence_edge_in_hse06_ev": {"mean": 1.03, "standard_deviation": 0.35, "sites": 6}, "below_conduction_edge_in_hse06_ev": {"mean": 4.19, "standard_deviation": 0.29, "sites": 6}, "above_valence_edge_by_site_in_hse06_ev": [1.64, 0.8, 1.05, 0.59, 1.05, 1.06], "above_valence_edge_where_all_carriers_are_on_or_beside_the_defect_in_hse06_ev": {"mean": 0.91, "standard_deviation": 0.21, "sites": 5}, "above_valence_edge_in_r2scan_ev": {"mean": 0.26, "standard_deviation": 0.25, "sites": 6}, "notes_on_hse06": ["At 5 of the 6 sites the spin changes on the atoms beside the C, and hardly on the C itself.", "At 1 of the 6 sites a carrier lies mainly on the film's atoms beyond the defect's first neighbours at charge +1, in a trap that the film has anyway or that the defect made."]}, {"charges": "0/−1", "above_valence_edge_in_hse06_ev": {"mean": 5.54, "standard_deviation": 0.34, "sites": 5}, "below_conduction_edge_in_hse06_ev": {"mean": -0.3, "standard_deviation": 0.41, "sites": 5}, "above_valence_edge_by_site_in_hse06_ev": [5.03, 5.83, null, 5.57, 5.86, 5.42], "above_valence_edge_where_all_carriers_are_on_or_beside_the_defect_in_hse06_ev": {"mean": 5.75, "standard_deviation": 0.16, "sites": 3}, "above_valence_edge_in_r2scan_ev": {"mean": 4.5, "standard_deviation": 0.3, "sites": 5}, "notes_on_hse06": ["At 4 of the 6 sites it lies above the conduction edge, so charge −1 is at best metastable.", "At 3 of the 6 sites the spin changes on the atoms beside the C, and hardly on the C itself.", "At 2 of the 6 sites a carrier lies mainly on the film's atoms beyond the defect's first neighbours at charge −1, in a trap that the film has anyway or that the defect made.", "At 1 of the 6 sites there is no value, as a carrier is spread over the cell at charge −1."]}, {"charges": "−1/−2", "above_valence_edge_in_hse06_ev": {"mean": 3.99, "standard_deviation": 0.49, "sites": 5}, "below_conduction_edge_in_hse06_ev": {"mean": 1.25, "standard_deviation": 0.45, "sites": 5}, "above_valence_edge_by_site_in_hse06_ev": [4.55, 3.75, null, 3.46, 3.71, 4.48], "above_valence_edge_in_r2scan_ev": {"mean": 3.12, "standard_deviation": 0.44, "sites": 5}, "notes_on_hse06": ["At 3 of the 6 sites a carrier lies mainly on the film's atoms beyond the defect's first neighbours at charge −2, in a trap that the film has anyway or that the defect made.", "At 2 of the 6 sites a carrier lies mainly on the film's atoms beyond the defect's first neighbours at charge −1 and −2, in a trap that the film has anyway or that the defect made.", "At 1 of the 6 sites there is no value, as a carrier is spread over the cell at charge −1."]}, {"charges": "0/−2", "above_valence_edge_in_hse06_ev": {"mean": 4.94, "standard_deviation": 0.44, "sites": 6}, "below_conduction_edge_in_hse06_ev": {"mean": 0.29, "standard_deviation": 0.47, "sites": 6}, "above_valence_edge_by_site_in_hse06_ev": [4.79, 4.79, 5.78, 4.52, 4.79, 4.95], "above_valence_edge_where_all_carriers_are_on_or_beside_the_defect_in_hse06_ev": {"mean": 5.78, "sites": 1}, "above_valence_edge_in_r2scan_ev": {"mean": 3.95, "standard_deviation": 0.36, "sites": 6}, "notes_on_hse06": ["At 5 of the 6 sites a carrier lies mainly on the film's atoms beyond the defect's first neighbours at charge −2, in a trap that the film has anyway or that the defect made.", "At 1 of the 6 sites it lies above the conduction edge, so charge −2 is at best metastable."]}], "vertical_levels": [{"from_charge": "+1", "to_charge": "0", "above_valence_edge_in_hse06_ev": {"mean": 3.3, "standard_deviation": 0.95, "sites": 5}, "below_conduction_edge_in_hse06_ev": {"mean": 1.89, "standard_deviation": 0.98, "sites": 5}, "above_valence_edge_by_site_in_hse06_ev": [null, 2.33, 3.78, 2.22, 3.96, 4.2], "notes_on_hse06": ["At 1 of the 6 sites there is no value, as a carrier lay away from the defect, the orbital nearest the gap wasn't the defect's, the changed state wasn't found on it, or a calculation failed. The mean leaves such sites out."]}, {"from_charge": "−1", "to_charge": "0", "above_valence_edge_in_hse06_ev": {"mean": 2.1, "standard_deviation": 0.69, "sites": 3}, "below_conduction_edge_in_hse06_ev": {"mean": 3.11, "standard_deviation": 0.77, "sites": 3}, "above_valence_edge_by_site_in_hse06_ev": [null, 1.38, null, 2.76, 2.17, null], "notes_on_hse06": ["At 3 of the 6 sites there is no value, as a carrier lay away from the defect, the orbital nearest the gap wasn't the defect's, the changed state wasn't found on it, or a calculation failed. The mean leaves such sites out."]}, {"from_charge": "−1", "to_charge": "−2", "above_valence_edge_in_hse06_ev": {"mean": 5.76, "standard_deviation": 0.04, "sites": 2}, "below_conduction_edge_in_hse06_ev": {"mean": -0.52, "standard_deviation": 0.04, "sites": 2}, "above_valence_edge_by_site_in_hse06_ev": [null, 5.79, null, null, 5.74, null], "notes_on_hse06": ["At 4 of the 6 sites there is no value, as a carrier lay away from the defect, the orbital nearest the gap wasn't the defect's, the changed state wasn't found on it, or a calculation failed. The mean leaves such sites out.", "At 2 of the 6 sites it lies within the conduction band."]}, {"from_charge": "−2", "to_charge": "−1", "above_valence_edge_in_hse06_ev": {"mean": 2.14, "sites": 1}, "below_conduction_edge_in_hse06_ev": {"mean": 3.01, "sites": 1}, "above_valence_edge_by_site_in_hse06_ev": [null, null, 2.14, null, null, null], "notes_on_hse06": ["At 5 of the 6 sites there is no value, as a carrier lay away from the defect, the orbital nearest the gap wasn't the defect's, the changed state wasn't found on it, or a calculation failed. The mean leaves such sites out."]}], "states_in_hse06": [{"charge": "+1", "sites_by_where_its_carriers_lie": {"on or beside the defect": 5, "some trapped elsewhere in the film": 1}, "sites_where_it_is_the_lowest_of_the_charges_tried_somewhere_in_the_gap": 6, "sites_by_unpaired_electrons": {"1": 6}, "sites_by_element_with_most_spin": {"O": 6}, "the_guests_spin_and_bonds_are_of": "the 5 of these sites with no carrier elsewhere", "spin_on_the_added_C_where_the_state_has_unpaired_electrons": {"mean": -0.01, "standard_deviation": 0.01, "sites": 5}, "bonds_of_the_added_C": {"O": {"mean_number": 3.0, "mean_length_angstrom": 1.27}}, "formation_energy_in_r2scan_ev": {"mean": 1.82, "standard_deviation": 0.36, "sites": 6}}, {"charge": "0", "sites_where_it_is_the_lowest_of_the_charges_tried_somewhere_in_the_gap": 6, "sites_by_unpaired_electrons": {"0": 6}, "bonds_of_the_added_C": {"O": {"mean_number": 3.2, "mean_length_angstrom": 1.3}}, "formation_energy_in_r2scan_ev": {"mean": 2.08, "standard_deviation": 0.32, "sites": 6}}, {"charge": "−1", "sites_by_where_its_carriers_lie": {"on or beside the defect": 3, "some trapped elsewhere in the film": 2, "some spread over the cell": 1}, "sites_where_it_is_the_lowest_of_the_charges_tried_somewhere_in_the_gap": 0, "sites_by_unpaired_electrons": {"1": 5}, "sites_by_element_with_most_spin": {"Ge": 5}, "the_guests_spin_and_bonds_are_of": "the 3 of these sites with no carrier elsewhere", "spin_on_the_added_C_where_the_state_has_unpaired_electrons": {"mean": 0.01, "standard_deviation": 0.01, "sites": 3}, "bonds_of_the_added_C": {"O": {"mean_number": 3.0, "mean_length_angstrom": 1.28}}, "formation_energy_in_r2scan_ev": {"mean": 6.62, "standard_deviation": 0.51, "sites": 5}}, {"charge": "−2", "sites_by_where_its_carriers_lie": {"some trapped elsewhere in the film": 5, "on or beside the defect": 1}, "sites_where_it_is_the_lowest_of_the_charges_tried_somewhere_in_the_gap": 5, "sites_by_unpaired_electrons": {"0": 6}, "the_guests_spin_and_bonds_are_of": "the 1 of these sites with no carrier elsewhere", "bonds_of_the_added_C": {"O": {"mean_number": 2.0, "mean_length_angstrom": 1.27}, "Ge": {"mean_number": 1.0, "mean_length_angstrom": 2.01}}, "formation_energy_in_r2scan_ev": {"mean": 9.98, "standard_deviation": 0.7, "sites": 6}}], "film": {"cells": 6, "atoms_in_a_cell": {"Ge": 36, "O": 72}, "atoms_of_all_its_cells_by_number_of_bonds_in_r2scan": {"Ge": {"4": 215, "5": 1}, "O": {"2": 431, "3": 1}}, "density_in_r2scan_rvv10_g_per_cm3": 3.62, "static_dielectric_constant_in_r2scan": 5.36, "electronic_dielectric_constant_in_r2scan": 2.6, "gap_in_hse06_ev": 5.22, "gap_in_r2scan_ev": 3.94, "cells_found_to_trap_one_hole_stably_with_nothing_added_in_hse06": "6 of 6", "level_of_that_hole_above_valence_edge_in_hse06_ev": {"mean": 0.5, "standard_deviation": 0.11, "sites": 6}, "cells_found_to_trap_one_electron_stably_with_nothing_added_in_hse06": "1 of 6"}, "run_times": ["a batch of r²SCAN relaxations in our DFT code, 133 runs (108 atoms): 17 to 1,612 s each on 16 vCPUs (AMD EPYC, Intel Xeon).", "a batch of r²SCAN single points in our DFT code, 6 runs (108 atoms): 11 to 20 s each on 16 vCPUs (AMD EPYC).", "a batch of HSE06 relaxations in our DFT code, 37 runs (108 atoms): 127 to 2,573 s each on 16 vCPUs (AMD EPYC).", "a batch of HSE06 single points in our DFT code, 11 runs (108 atoms): 38 to 7,184 s each on 16 vCPUs (AMD EPYC, Intel Xeon)."]}